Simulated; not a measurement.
{"material": "amorphous Be₀.₇La₀.₃O₁.₁₅ on GaN", "family": "amorphous insulators on GaN and silicon carbide", "design": {"channel": "GaN", "host": "Be", "guest": "La", "share": 0.3, "nitrogen": 0}, "what": "one periodic stack of amorphous Be₀.₇La₀.₃O₁.₁₅ and GaN(0001), with two interfaces", "formula": "Be42Ga120La18H18N120O78", "method": "Quenched from the melt with the learned potential PET-MAD, and partly relaxed in r²SCAN with the channel's inner planes held. The barriers use this stack's line-up, HSE06 edges for the channel, and dielectric-dependent PBE0 edges for the vibrating glass. The channel is two mirrored halves, whose backs are capped with hydrogen and face each other across a gap.", "check_against_measurements": {"summary": "Barriers for holes were compared with 18 photoemission values from three groups, mostly of simple oxides on GaN. A change of insulator within one group's values was 0.63 eV off, against 1.03 eV for predicting no change, but among the metal oxides alone it was hardly better than predicting no change. Barriers for electrons failed the same check (1.6 eV off, no better than no change), and oxynitrides, the interface's own dipole and the other properties are unchecked.", "properties": {"barrier for holes": {"bar": "missed, with an error in a change of 0.63 eV, where 0.5 was allowed and predicting no change gives 1.03", "least_change_taken_as_resolved": "0.65 eV"}}, "failed": {"barrier for electrons": "an error in a change of 1.63 eV, against a bar of 0.50 and 1.60 for predicting no change"}}, "known_limit": "Against 12 measured cases on GaN and SiC, ten of this method's conduction edges were within about 0.8 eV, as often high as low. MgO's was about 3 eV too low, and that of an oxide of Al and Ti 1.5 eV too high. So a change in the barrier for electrons between insulators was no better than predicting none.", "caveats": ["By our own rule, a cell is partly crystallised if its cations' strongest Bragg peak is over half a perfect crystal's. Glassy ones have 0.15 to 0.4 of it, and some lie between.", "The hybrid's gaps of these glasses can miss those of real films by about 2 eV either way. Silica's is 9.9 eV against a measured 8.9 (Afanas'ev and Stesmans, 2000), and MgO's barriers on GaN are 2.3 eV for holes and 0.1 for electrons, against a measured 1.2 and 2.8 (Supardan and colleagues, 2019)."], "quench_ps": 13.8, "partly_crystallised": false, "strongest_bragg_peak_of_the_cations": 0.134, "barriers_ev": {"electrons": 2.324, "holes": 1.099}, "r2scan_gap_at_one_k_point_ev": 2.346, "largest_force_left_ev_angstrom": 0.142, "structure_from_learned_potential": {"lattice_angstrom": [[9.567, 5.524, 0.0], [-9.567, 5.524, 0.0], [0.0, 0.0, 45.219]], "sites_fractional": [["Ga", 0.0046, 0.5012, 0.6199], ["Ga", 0.1664, 0.8296, 0.6199], ["Ga", 0.9952, 0.9951, 0.6199], ["Ga", 0.1624, 0.3252, 0.6199], ["Ga", 0.3319, 0.6646, 0.6208], ["Ga", 0.3327, 0.1663, 0.6214], ["Ga", 0.4975, 0.4968, 0.6191], ["Ga", 0.6594, 0.8284, 0.6204], ["Ga", 0.4952, 0.9961, 0.6191], ["Ga", 0.6745, 0.3389, 0.6218], ["Ga", 0.8369, 0.6622, 0.6198], ["Ga", 0.8313, 0.1582, 0.6181], ["N", 0.1681, 0.6651, 0.6052], ["N", 0.3304, 0.0009, 0.6062], ["N", 0.1648, 0.161, 0.6061], ["N", 0.328, 0.4957, 0.6062], ["N", 0.4964, 0.8302, 0.6055], ["N", 0.5031, 0.3303, 0.6072], ["N", 0.6671, 0.6639, 0.6073], ["N", 0.8285, 0.9902, 0.6048], ["N", 0.6652, 0.1668, 0.6073], ["N", 0.8369, 0.4969, 0.6052], ["N", 0.001, 0.8323, 0.6064], ["N", 0.9986, 0.33, 0.6068], ["Ga", 0.1671, 0.6666, 0.5627], ["Ga", 0.3326, 0.0004, 0.5631], ["Ga", 0.1666, 0.1657, 0.563], ["Ga", 0.3323, 0.4998, 0.563], ["Ga", 0.4995, 0.8327, 0.5627], ["Ga", 0.5007, 0.3324, 0.5634], ["Ga", 0.6671, 0.6667, 0.5633], ["Ga", 0.8327, 0.9982, 0.5624], ["Ga", 0.6663, 0.1673, 0.5634], ["Ga", 0.8336, 0.4993, 0.5626], ["Ga", 0.0005, 0.8335, 0.5631], ["Ga", 0.0003, 0.3335, 0.563], ["N", 0.0, 0.5, 0.5489], ["N", 0.1667, 0.8333, 0.5489], ["N", 0.0, 0.0, 0.5489], ["N", 0.1667, 0.3333, 0.5489], ["N", 0.3333, 0.6667, 0.5489], ["N", 0.3333, 0.1667, 0.5489], ["N", 0.5, 0.5, 0.5489], ["N", 0.6667, 0.8333, 0.5489], ["N", 0.5, 0.0, 0.5489], ["N", 0.6667, 0.3333, 0.5489], ["N", 0.8333, 0.6667, 0.5489], ["N", 0.8333, 0.1667, 0.5489], ["Ga", 0.0, 0.5, 0.5056], ["Ga", 0.1667, 0.8333, 0.5056], ["Ga", 0.0, 0.0, 0.5056], ["Ga", 0.1667, 0.3333, 0.5056], ["Ga", 0.3333, 0.6667, 0.5056], ["Ga", 0.3333, 0.1667, 0.5056], ["Ga", 0.5, 0.5, 0.5056], ["Ga", 0.6667, 0.8333, 0.5056], ["Ga", 0.5, 0.0, 0.5056], ["Ga", 0.6667, 0.3333, 0.5056], ["Ga", 0.8333, 0.6667, 0.5056], ["Ga", 0.8333, 0.1667, 0.5056], ["N", 0.1667, 0.6667, 0.4915], ["N", 0.3333, 1.0, 0.4915], ["N", 0.1667, 0.1667, 0.4915], ["N", 0.3333, 0.5, 0.4915], ["N", 0.5, 0.8333, 0.4915], ["N", 0.5, 0.3333, 0.4915], ["N", 0.6667, 0.6667, 0.4915], ["N", 0.8333, 1.0, 0.4915], ["N", 0.6667, 0.1667, 0.4915], ["N", 0.8333, 0.5, 0.4915], ["N", 0.0, 0.8333, 0.4915], ["N", 1.0, 0.3333, 0.4915], ["Ga", 0.1667, 0.6667, 0.4482], ["Ga", 0.3333, 1.0, 0.4482], ["Ga", 0.1667, 0.1667, 0.4482], ["Ga", 0.3333, 0.5, 0.4482], ["Ga", 0.5, 0.8333, 0.4482], ["Ga", 0.5, 0.3333, 0.4482], ["Ga", 0.6667, 0.6667, 0.4482], ["Ga", 0.8333, 1.0, 0.4482], ["Ga", 0.6667, 0.1667, 0.4482], ["Ga", 0.8333, 0.5, 0.4482], ["Ga", 0.0, 0.8333, 0.4482], ["Ga", 1.0, 0.3333, 0.4482], ["N", 0.0, 0.5, 0.434], ["N", 0.1667, 0.8333, 0.434], ["N", 0.0, 0.0, 0.434], ["N", 0.1667, 0.3333, 0.434], ["N", 0.3333, 0.6667, 0.434], ["N", 0.3333, 0.1667, 0.434], ["N", 0.5, 0.5, 0.434], ["N", 0.6667, 0.8333, 0.434], ["N", 0.5, 0.0, 0.434], ["N", 0.6667, 0.3333, 0.434], ["N", 0.8333, 0.6667, 0.434], ["N", 0.8333, 0.1667, 0.434], ["Ga", 0.0, 0.5, 0.3907], ["Ga", 0.1667, 0.8333, 0.3907], ["Ga", 0.0, 0.0, 0.3907], ["Ga", 0.1667, 0.3333, 0.3907], ["Ga", 0.3333, 0.6667, 0.3907], ["Ga", 0.3333, 0.1667, 0.3907], ["Ga", 0.5, 0.5, 0.3907], ["Ga", 0.6667, 0.8333, 0.3907], ["Ga", 0.5, 0.0, 0.3907], ["Ga", 0.6667, 0.3333, 0.3907], ["Ga", 0.8333, 0.6667, 0.3907], ["Ga", 0.8333, 0.1667, 0.3907], ["N", 0.1667, 0.6667, 0.3766], ["N", 0.3333, 1.0, 0.3766], ["N", 0.1667, 0.1667, 0.3766], ["N", 0.3333, 0.5, 0.3766], ["N", 0.5, 0.8333, 0.3766], ["N", 0.5, 0.3333, 0.3766], ["N", 0.6667, 0.6667, 0.3766], ["N", 0.8333, 1.0, 0.3766], ["N", 0.6667, 0.1667, 0.3766], ["N", 0.8333, 0.5, 0.3766], ["N", 0.0, 0.8333, 0.3766], ["N", 1.0, 0.3333, 0.3766], ["H", 0.3333, 1.0, 0.354], ["H", 0.1667, 0.1667, 0.354], ["H", 0.3333, 0.5, 0.354], ["H", 0.5, 0.8333, 0.354], ["H", 0.6667, 0.6667, 0.354], ["H", 0.6667, 0.1667, 0.354], ["H", 0.8333, 0.5, 0.354], ["H", 0.0, 0.8333, 0.354], ["H", 1.0, 0.3333, 0.354], ["Ga", 0.9939, 0.4978, 0.9981], ["Ga", 0.166, 0.8343, 0.0089], ["Ga", 0.0104, 0.0088, 0.9989], ["Ga", 0.1736, 0.3409, 0.9982], ["Ga", 0.3353, 0.6702, 0.9991], ["Ga", 0.3369, 0.1744, 0.0017], ["Ga", 0.5035, 0.4982, 0.9996], ["Ga", 0.6594, 0.8302, 0.0003], ["Ga", 0.4974, 0.9997, 0.0024], ["Ga", 0.6664, 0.334, 0.0003], ["Ga", 0.8326, 0.6709, 0.9982], ["Ga", 0.8273, 0.1598, 0.9974], ["N", 0.1648, 0.6647, 0.0133], ["N", 0.3312, 0.0033, 0.0156], ["N", 0.1699, 0.1745, 0.0146], ["N", 0.3385, 0.5059, 0.0136], ["N", 0.4969, 0.8331, 0.0159], ["N", 0.5027, 0.3351, 0.0159], ["N", 0.6666, 0.6673, 0.0139], ["N", 0.835, 0.9969, 0.0124], ["N", 0.667, 0.1668, 0.0142], ["N", 0.8326, 0.5039, 0.0137], ["N", 0.9998, 0.8368, 0.0143], ["N", 0.9981, 0.3313, 0.012], ["Ga", 0.1666, 0.6637, 0.0579], ["Ga", 0.3351, 0.0024, 0.059], ["Ga", 0.1668, 0.1681, 0.0574], ["Ga", 0.3343, 0.5004, 0.0569], ["Ga", 0.4997, 0.8326, 0.0581], ["Ga", 0.501, 0.3343, 0.0581], ["Ga", 0.6663, 0.6664, 0.057], ["Ga", 0.8335, 1.0, 0.0564], ["Ga", 0.668, 0.1675, 0.0573], ["Ga", 0.8333, 0.5007, 0.0568], ["Ga", 0.9972, 0.8336, 0.0582], ["Ga", 0.9996, 0.3323, 0.056], ["N", 0.0, 0.5, 0.0716], ["N", 0.1667, 0.8333, 0.0716], ["N", 0.0, 0.0, 0.0716], ["N", 0.1667, 0.3333, 0.0716], ["N", 0.3333, 0.6667, 0.0716], ["N", 0.3333, 0.1667, 0.0716], ["N", 0.5, 0.5, 0.0716], ["N", 0.6667, 0.8333, 0.0716], ["N", 0.5, 0.0, 0.0716], ["N", 0.6667, 0.3333, 0.0716], ["N", 0.8333, 0.6667, 0.0716], ["N", 0.8333, 0.1667, 0.0716], ["Ga", 0.0, 0.5, 0.1149], ["Ga", 0.1667, 0.8333, 0.1149], ["Ga", 0.0, 0.0, 0.1149], ["Ga", 0.1667, 0.3333, 0.1149], ["Ga", 0.3333, 0.6667, 0.1149], ["Ga", 0.3333, 0.1667, 0.1149], ["Ga", 0.5, 0.5, 0.1149], ["Ga", 0.6667, 0.8333, 0.1149], ["Ga", 0.5, 0.0, 0.1149], ["Ga", 0.6667, 0.3333, 0.1149], ["Ga", 0.8333, 0.6667, 0.1149], ["Ga", 0.8333, 0.1667, 0.1149], ["N", 0.1667, 0.6667, 0.129], ["N", 0.3333, 1.0, 0.129], ["N", 0.1667, 0.1667, 0.129], ["N", 0.3333, 0.5, 0.129], ["N", 0.5, 0.8333, 0.129], ["N", 0.5, 0.3333, 0.129], ["N", 0.6667, 0.6667, 0.129], ["N", 0.8333, 1.0, 0.129], ["N", 0.6667, 0.1667, 0.129], ["N", 0.8333, 0.5, 0.129], ["N", 0.0, 0.8333, 0.129], ["N", 1.0, 0.3333, 0.129], ["Ga", 0.1667, 0.6667, 0.1723], ["Ga", 0.3333, 1.0, 0.1723], ["Ga", 0.1667, 0.1667, 0.1723], ["Ga", 0.3333, 0.5, 0.1723], ["Ga", 0.5, 0.8333, 0.1723], ["Ga", 0.5, 0.3333, 0.1723], ["Ga", 0.6667, 0.6667, 0.1723], ["Ga", 0.8333, 1.0, 0.1723], ["Ga", 0.6667, 0.1667, 0.1723], ["Ga", 0.8333, 0.5, 0.1723], ["Ga", 0.0, 0.8333, 0.1723], ["Ga", 1.0, 0.3333, 0.1723], ["N", 0.0, 0.5, 0.1865], ["N", 0.1667, 0.8333, 0.1865], ["N", 0.0, 0.0, 0.1865], ["N", 0.1667, 0.3333, 0.1865], ["N", 0.3333, 0.6667, 0.1865], ["N", 0.3333, 0.1667, 0.1865], ["N", 0.5, 0.5, 0.1865], ["N", 0.6667, 0.8333, 0.1865], ["N", 0.5, 0.0, 0.1865], ["N", 0.6667, 0.3333, 0.1865], ["N", 0.8333, 0.6667, 0.1865], ["N", 0.8333, 0.1667, 0.1865], ["Ga", 0.0, 0.5, 0.2297], ["Ga", 0.1667, 0.8333, 0.2297], ["Ga", 0.0, 0.0, 0.2297], ["Ga", 0.1667, 0.3333, 0.2297], ["Ga", 0.3333, 0.6667, 0.2297], ["Ga", 0.3333, 0.1667, 0.2297], ["Ga", 0.5, 0.5, 0.2297], ["Ga", 0.6667, 0.8333, 0.2297], ["Ga", 0.5, 0.0, 0.2297], ["Ga", 0.6667, 0.3333, 0.2297], ["Ga", 0.8333, 0.6667, 0.2297], ["Ga", 0.8333, 0.1667, 0.2297], ["N", 0.1667, 0.6667, 0.2439], ["N", 0.3333, 1.0, 0.2439], ["N", 0.1667, 0.1667, 0.2439], ["N", 0.3333, 0.5, 0.2439], ["N", 0.5, 0.8333, 0.2439], ["N", 0.5, 0.3333, 0.2439], ["N", 0.6667, 0.6667, 0.2439], ["N", 0.8333, 1.0, 0.2439], ["N", 0.6667, 0.1667, 0.2439], ["N", 0.8333, 0.5, 0.2439], ["N", 0.0, 0.8333, 0.2439], ["N", 1.0, 0.3333, 0.2439], ["H", 0.3333, 1.0, 0.2665], ["H", 0.1667, 0.1667, 0.2665], ["H", 0.3333, 0.5, 0.2665], ["H", 0.5, 0.8333, 0.2665], ["H", 0.6667, 0.6667, 0.2665], ["H", 0.6667, 0.1667, 0.2665], ["H", 0.8333, 0.5, 0.2665], ["H", 0.0, 0.8333, 0.2665], ["H", 1.0, 0.3333, 0.2665], ["La", 0.5252, 0.1907, 0.7554], ["O", 0.6381, 0.5348, 0.7013], ["La", 0.2424, 0.7998, 0.9227], ["O", 0.4543, 0.4657, 0.6579], ["O", 0.3441, 0.3962, 0.7038], ["O", 0.8548, 0.435, 0.8165], ["Be", 0.3576, 0.3149, 0.785], ["Be", 0.3943, 0.1569, 0.6896], ["O", 0.8012, 0.9663, 0.7059], ["Be", 0.1812, 0.6806, 0.6732], ["O", 0.8451, 0.3457, 0.7598], ["O", 0.4514, 0.6784, 0.7883], ["O", 0.1644, 0.9059, 0.8076], ["O", 0.9682, 0.9941, 0.6613], ["La", 0.8266, 0.8908, 0.9319], ["Be", 0.5446, 0.3524, 0.8815], ["O", 0.2858, 0.7395, 0.767], ["O", 0.0634, 0.0414, 0.7903], ["O", 0.8636, 0.7602, 0.7997], ["O", 0.765, 0.7193, 0.7449], ["Be", 0.1903, 0.1646, 0.7397], ["O", 0.9787, 0.4968, 0.9579], ["Be", 0.946, 0.0438, 0.8663], ["Be", 0.9495, 0.8063, 0.8642], ["La", 0.8211, 0.2565, 0.8577], ["La", 0.1105, 0.4199, 0.7004], ["Be", 0.2093, 0.0795, 0.9467], ["O", 0.091, 0.1066, 0.8856], ["O", 0.8112, 0.006, 0.8872], ["O", 0.2704, 0.5359, 0.7392], ["O", 0.6415, 0.8344, 0.6618], ["O", 0.1738, 0.6669, 0.7093], ["O", 0.4686, 0.9685, 0.9631], ["La", 0.0827, 0.6574, 0.8033], ["O", 0.1744, 0.4842, 0.7959], ["O", 0.199, 0.3775, 0.9582], ["Be", 0.8195, 0.2047, 0.7442], ["O", 0.4741, 0.9907, 0.6596], ["O", 0.7252, 0.376, 0.6636], ["Be", 0.0781, 0.1322, 0.6778], ["Be", 0.2706, 0.7247, 0.8579], ["O", 0.7699, 0.181, 0.8062], ["Be", 0.8865, 0.5253, 0.674], ["O", 0.6659, 0.6999, 0.845], ["O", 0.8096, 0.1368, 0.9567], ["O", 0.9833, 0.1892, 0.8481], ["Be", 0.3157, 0.3302, 0.671], ["O", 0.3449, 0.6945, 0.9578], ["Be", 0.1038, 0.9871, 0.8996], ["O", 0.6435, 0.3269, 0.96], ["La", 0.7118, 0.5252, 0.8244], ["Be", 0.3102, 0.7001, 0.7293], ["O", 0.1549, 0.2853, 0.6613], ["Be", 0.2066, 0.9516, 0.7248], ["O", 0.2517, 0.2971, 0.8416], ["Be", 0.9217, 0.1043, 0.7223], ["O", 0.6195, 0.8176, 0.9603], ["Be", 0.4879, 0.5682, 0.7797], ["O", 0.8919, 0.5332, 0.7099], ["Be", 0.0583, 0.6573, 0.8695], ["O", 0.8437, 0.6996, 0.9582], ["La", 0.6732, 0.1434, 0.688], ["O", 0.487, 0.2779, 0.851], ["Be", 0.6434, 0.5507, 0.7383], ["La", 0.866, 0.7792, 0.6969], ["O", 0.9477, 0.6757, 0.8517], ["O", 0.2641, 0.3022, 0.7588], ["O", 0.1928, 0.8193, 0.6599], ["O", 0.5895, 0.075, 0.864], ["Be", 0.3288, 0.9298, 0.6743], ["O", 0.874, 0.1005, 0.7561], ["Be", 0.7988, 0.9777, 0.671], ["Be", 0.6688, 0.0225, 0.8048], ["La", 0.0204, 0.2122, 0.7966], ["O", 0.3564, 0.7803, 0.8285], ["O", 0.0609, 0.587, 0.9009], ["Be", 0.0119, 0.9085, 0.8113], ["La", 0.5886, 0.8613, 0.8708], ["O", 0.1231, 0.5737, 0.8501], ["Be", 0.1556, 0.5304, 0.8827], ["O", 0.4934, 0.8838, 0.9155], ["O", 0.5129, 0.3042, 0.913], ["La", 0.8164, 0.5244, 0.9263], ["O", 0.5174, 0.9721, 0.7925], ["Be", 0.6441, 0.4041, 0.69], ["O", 0.9679, 0.8366, 0.8975], ["Be", 0.1328, 0.2503, 0.8681], ["La", 0.6482, 0.8689, 0.7491], ["Be", 0.784, 0.8319, 0.8237], ["O", 0.6491, 0.0993, 0.7378], ["O", 0.3313, 0.6765, 0.6621], ["O", 0.3523, 0.1843, 0.8005], ["Be", 0.4805, 0.7732, 0.6787], ["O", 0.084, 0.1388, 0.7131], ["La", 0.3844, 0.0149, 0.8374], ["Be", 0.2764, 0.5896, 0.7716], ["O", 0.4627, 0.4502, 0.8021], ["Be", 0.4919, 0.495, 0.6904], ["O", 0.9014, 0.2401, 0.7127], ["O", 0.1495, 0.3865, 0.8878], ["O", 0.2233, 0.8257, 0.8708], ["Be", 0.3487, 0.446, 0.7369], ["O", 0.0649, 0.825, 0.7202], ["O", 0.6728, 0.5046, 0.8768], ["O", 0.8703, 0.6486, 0.6586], ["Be", 0.4952, 0.3225, 0.9481], ["O", 0.0315, 0.5285, 0.6611], ["O", 0.3497, 0.1861, 0.9612], ["Be", 0.3703, 0.273, 0.8319], ["O", 0.2208, 0.9987, 0.9201], ["O", 0.4658, 0.7864, 0.7126], ["O", 0.9343, 0.9142, 0.8432], ["Be", 0.6601, 0.6373, 0.8767], ["Be", 0.8695, 0.7172, 0.767], ["O", 0.3226, 0.1861, 0.6632], ["O", 0.8195, 0.1183, 0.6573], ["O", 0.3307, 0.0078, 0.7026], ["Be", 0.2036, 0.0402, 0.7859], ["Be", 0.8347, 0.4792, 0.7457], ["O", 0.6213, 0.6948, 0.9028], ["La", 0.9986, 0.318, 0.9324], ["O", 0.8032, 0.3138, 0.9057], ["O", 0.9502, 0.6326, 0.7601], ["O", 0.5044, 0.5446, 0.7478], ["Be", 0.4977, 0.8482, 0.9503], ["O", 0.5353, 0.2603, 0.7037], ["La", 0.5942, 0.135, 0.9256], ["O", 0.5073, 0.4695, 0.9591], ["O", 0.2473, 0.0636, 0.7498], ["Be", 0.8199, 0.3253, 0.793], ["La", 0.3989, 0.5491, 0.9288], ["O", 0.3285, 0.6537, 0.8817], ["O", 0.0554, 0.0273, 0.9588], ["Be", 0.0362, 0.6702, 0.7244], ["Be", 0.4084, 0.8051, 0.7937], ["O", 0.6748, 0.4388, 0.7547], ["La", 0.3277, 0.531, 0.8341], ["O", 0.7215, 0.9218, 0.8115]]}, "structure_after_r2scan": {"lattice_angstrom": [[9.567, 5.524, 0.0], [-9.567, 5.524, 0.0], [0.0, 0.0, 45.219]], "sites_fractional": [["Ga", 0.0051, 0.5015, 0.62], ["Ga", 0.167, 0.8298, 0.6201], ["Ga", 0.9953, 0.9949, 0.6201], ["Ga", 0.1626, 0.3251, 0.6201], ["Ga", 0.3322, 0.6647, 0.6211], ["Ga", 0.3329, 0.1663, 0.6215], ["Ga", 0.4974, 0.4967, 0.6194], ["Ga", 0.6595, 0.8284, 0.6206], ["Ga", 0.4954, 0.9964, 0.6194], ["Ga", 0.6749, 0.3396, 0.6218], ["Ga", 0.8376, 0.6625, 0.62], ["Ga", 0.8316, 0.1581, 0.6182], ["N", 0.1687, 0.6655, 0.6053], ["N", 0.3307, 0.0008, 0.6062], ["N", 0.1649, 0.1611, 0.6062], ["N", 0.3282, 0.4958, 0.6063], ["N", 0.4966, 0.8306, 0.6057], ["N", 0.5032, 0.3307, 0.6071], ["N", 0.6672, 0.6637, 0.6074], ["N", 0.8288, 0.9902, 0.6048], ["N", 0.6655, 0.1669, 0.6073], ["N", 0.8376, 0.4975, 0.6052], ["N", 0.0017, 0.8324, 0.6064], ["N", 0.9989, 0.3301, 0.6068], ["Ga", 0.1673, 0.6667, 0.5628], ["Ga", 0.3326, 0.0004, 0.5632], ["Ga", 0.1666, 0.1657, 0.5631], ["Ga", 0.3322, 0.4999, 0.5632], ["Ga", 0.4994, 0.8327, 0.5629], ["Ga", 0.5007, 0.3324, 0.5636], ["Ga", 0.6672, 0.6668, 0.5636], ["Ga", 0.8327, 0.9981, 0.5625], ["Ga", 0.6662, 0.1673, 0.5635], ["Ga", 0.8338, 0.4994, 0.5627], ["Ga", 0.0006, 0.8336, 0.5633], ["Ga", 0.0004, 0.3336, 0.5632], ["N", 0.0, 0.5, 0.5489], ["N", 0.1667, 0.8333, 0.5489], ["N", 0.0, 0.0, 0.5489], ["N", 0.1667, 0.3333, 0.5489], ["N", 0.3333, 0.6667, 0.5489], ["N", 0.3333, 0.1667, 0.5489], ["N", 0.5, 0.5, 0.5489], ["N", 0.6667, 0.8333, 0.5489], ["N", 0.5, 0.0, 0.5489], ["N", 0.6667, 0.3333, 0.5489], ["N", 0.8333, 0.6667, 0.5489], ["N", 0.8333, 0.1667, 0.5489], ["Ga", 0.0, 0.5, 0.5056], ["Ga", 0.1667, 0.8333, 0.5056], ["Ga", 0.0, 0.0, 0.5056], ["Ga", 0.1667, 0.3333, 0.5056], ["Ga", 0.3333, 0.6667, 0.5056], ["Ga", 0.3333, 0.1667, 0.5056], ["Ga", 0.5, 0.5, 0.5056], ["Ga", 0.6667, 0.8333, 0.5056], ["Ga", 0.5, 0.0, 0.5056], ["Ga", 0.6667, 0.3333, 0.5056], ["Ga", 0.8333, 0.6667, 0.5056], ["Ga", 0.8333, 0.1667, 0.5056], ["N", 0.1667, 0.6667, 0.4915], ["N", 0.3333, 1.0, 0.4915], ["N", 0.1667, 0.1667, 0.4915], ["N", 0.3333, 0.5, 0.4915], ["N", 0.5, 0.8333, 0.4915], ["N", 0.5, 0.3333, 0.4915], ["N", 0.6667, 0.6667, 0.4915], ["N", 0.8333, 1.0, 0.4915], ["N", 0.6667, 0.1667, 0.4915], ["N", 0.8333, 0.5, 0.4915], ["N", 0.0, 0.8333, 0.4915], ["N", 1.0, 0.3333, 0.4915], ["Ga", 0.1667, 0.6667, 0.4482], ["Ga", 0.3333, 1.0, 0.4482], ["Ga", 0.1667, 0.1667, 0.4482], ["Ga", 0.3333, 0.5, 0.4482], ["Ga", 0.5, 0.8333, 0.4482], ["Ga", 0.5, 0.3333, 0.4482], ["Ga", 0.6667, 0.6667, 0.4482], ["Ga", 0.8333, 1.0, 0.4482], ["Ga", 0.6667, 0.1667, 0.4482], ["Ga", 0.8333, 0.5, 0.4482], ["Ga", 0.0, 0.8333, 0.4482], ["Ga", 1.0, 0.3333, 0.4482], ["N", 0.0, 0.5, 0.434], ["N", 0.1667, 0.8333, 0.434], ["N", 0.0, 0.0, 0.434], ["N", 0.1667, 0.3333, 0.434], ["N", 0.3333, 0.6667, 0.434], ["N", 0.3333, 0.1667, 0.434], ["N", 0.5, 0.5, 0.434], ["N", 0.6667, 0.8333, 0.434], ["N", 0.5, 0.0, 0.434], ["N", 0.6667, 0.3333, 0.434], ["N", 0.8333, 0.6667, 0.434], ["N", 0.8333, 0.1667, 0.434], ["Ga", 0.0, 0.5, 0.3907], ["Ga", 0.1667, 0.8333, 0.3907], ["Ga", 0.0, 0.0, 0.3907], ["Ga", 0.1667, 0.3333, 0.3907], ["Ga", 0.3333, 0.6667, 0.3907], ["Ga", 0.3333, 0.1667, 0.3907], ["Ga", 0.5, 0.5, 0.3907], ["Ga", 0.6667, 0.8333, 0.3907], ["Ga", 0.5, 0.0, 0.3907], ["Ga", 0.6667, 0.3333, 0.3907], ["Ga", 0.8333, 0.6667, 0.3907], ["Ga", 0.8333, 0.1667, 0.3907], ["N", 0.1667, 0.6667, 0.3766], ["N", 0.3333, 1.0, 0.3766], ["N", 0.1667, 0.1667, 0.3766], ["N", 0.3333, 0.5, 0.3766], ["N", 0.5, 0.8333, 0.3766], ["N", 0.5, 0.3333, 0.3766], ["N", 0.6667, 0.6667, 0.3766], ["N", 0.8333, 1.0, 0.3766], ["N", 0.6667, 0.1667, 0.3766], ["N", 0.8333, 0.5, 0.3766], ["N", 0.0, 0.8333, 0.3766], ["N", 1.0, 0.3333, 0.3766], ["H", 0.3333, 1.0, 0.354], ["H", 0.1667, 0.1667, 0.354], ["H", 0.3333, 0.5, 0.354], ["H", 0.5, 0.8333, 0.354], ["H", 0.6667, 0.6667, 0.354], ["H", 0.6667, 0.1667, 0.354], ["H", 0.8333, 0.5, 0.354], ["H", 0.0, 0.8333, 0.354], ["H", 1.0, 0.3333, 0.354], ["Ga", 0.9936, 0.499, 0.9982], ["Ga", 0.1666, 0.8354, 0.0087], ["Ga", 0.0109, 0.0102, 0.9989], ["Ga", 0.1742, 0.3425, 0.9982], ["Ga", 0.3354, 0.6714, 0.9993], ["Ga", 0.3371, 0.1755, 0.0016], ["Ga", 0.504, 0.4993, 0.9996], ["Ga", 0.6595, 0.8311, 0.0005], ["Ga", 0.4982, 0.0014, 0.0024], ["Ga", 0.6666, 0.335, 0.0001], ["Ga", 0.8327, 0.6719, 0.9983], ["Ga", 0.8285, 0.1609, 0.9973], ["N", 0.1648, 0.6655, 0.0136], ["N", 0.3319, 0.0047, 0.0156], ["N", 0.1706, 0.176, 0.0147], ["N", 0.3392, 0.5072, 0.0137], ["N", 0.4973, 0.8346, 0.016], ["N", 0.5032, 0.336, 0.0159], ["N", 0.6666, 0.6682, 0.0141], ["N", 0.8354, 0.9979, 0.0126], ["N", 0.6682, 0.1682, 0.0141], ["N", 0.8324, 0.5048, 0.0138], ["N", 0.0004, 0.8379, 0.0144], ["N", 0.9988, 0.3326, 0.0122], ["Ga", 0.1664, 0.6637, 0.0578], ["Ga", 0.3351, 0.0026, 0.0588], ["Ga", 0.1669, 0.1685, 0.0573], ["Ga", 0.3344, 0.5005, 0.0567], ["Ga", 0.4998, 0.8328, 0.058], ["Ga", 0.5011, 0.3345, 0.0579], ["Ga", 0.6663, 0.6664, 0.0569], ["Ga", 0.8335, 0.0001, 0.0563], ["Ga", 0.6682, 0.1678, 0.0571], ["Ga", 0.8331, 0.5008, 0.0567], ["Ga", 0.9971, 0.8337, 0.0579], ["Ga", 0.9997, 0.3324, 0.0558], ["N", 0.0, 0.5, 0.0716], ["N", 0.1667, 0.8333, 0.0716], ["N", 0.0, 0.0, 0.0716], ["N", 0.1667, 0.3333, 0.0716], ["N", 0.3333, 0.6667, 0.0716], ["N", 0.3333, 0.1667, 0.0716], ["N", 0.5, 0.5, 0.0716], ["N", 0.6667, 0.8333, 0.0716], ["N", 0.5, 0.0, 0.0716], ["N", 0.6667, 0.3333, 0.0716], ["N", 0.8333, 0.6667, 0.0716], ["N", 0.8333, 0.1667, 0.0716], ["Ga", 0.0, 0.5, 0.1149], ["Ga", 0.1667, 0.8333, 0.1149], ["Ga", 0.0, 0.0, 0.1149], ["Ga", 0.1667, 0.3333, 0.1149], ["Ga", 0.3333, 0.6667, 0.1149], ["Ga", 0.3333, 0.1667, 0.1149], ["Ga", 0.5, 0.5, 0.1149], ["Ga", 0.6667, 0.8333, 0.1149], ["Ga", 0.5, 0.0, 0.1149], ["Ga", 0.6667, 0.3333, 0.1149], ["Ga", 0.8333, 0.6667, 0.1149], ["Ga", 0.8333, 0.1667, 0.1149], ["N", 0.1667, 0.6667, 0.129], ["N", 0.3333, 1.0, 0.129], ["N", 0.1667, 0.1667, 0.129], ["N", 0.3333, 0.5, 0.129], ["N", 0.5, 0.8333, 0.129], ["N", 0.5, 0.3333, 0.129], ["N", 0.6667, 0.6667, 0.129], ["N", 0.8333, 1.0, 0.129], ["N", 0.6667, 0.1667, 0.129], ["N", 0.8333, 0.5, 0.129], ["N", 0.0, 0.8333, 0.129], ["N", 1.0, 0.3333, 0.129], ["Ga", 0.1667, 0.6667, 0.1723], ["Ga", 0.3333, 1.0, 0.1723], ["Ga", 0.1667, 0.1667, 0.1723], ["Ga", 0.3333, 0.5, 0.1723], ["Ga", 0.5, 0.8333, 0.1723], ["Ga", 0.5, 0.3333, 0.1723], ["Ga", 0.6667, 0.6667, 0.1723], ["Ga", 0.8333, 1.0, 0.1723], ["Ga", 0.6667, 0.1667, 0.1723], ["Ga", 0.8333, 0.5, 0.1723], ["Ga", 0.0, 0.8333, 0.1723], ["Ga", 1.0, 0.3333, 0.1723], ["N", 0.0, 0.5, 0.1865], ["N", 0.1667, 0.8333, 0.1865], ["N", 0.0, 0.0, 0.1865], ["N", 0.1667, 0.3333, 0.1865], ["N", 0.3333, 0.6667, 0.1865], ["N", 0.3333, 0.1667, 0.1865], ["N", 0.5, 0.5, 0.1865], ["N", 0.6667, 0.8333, 0.1865], ["N", 0.5, 0.0, 0.1865], ["N", 0.6667, 0.3333, 0.1865], ["N", 0.8333, 0.6667, 0.1865], ["N", 0.8333, 0.1667, 0.1865], ["Ga", 0.0, 0.5, 0.2297], ["Ga", 0.1667, 0.8333, 0.2297], ["Ga", 0.0, 0.0, 0.2297], ["Ga", 0.1667, 0.3333, 0.2297], ["Ga", 0.3333, 0.6667, 0.2297], ["Ga", 0.3333, 0.1667, 0.2297], ["Ga", 0.5, 0.5, 0.2297], ["Ga", 0.6667, 0.8333, 0.2297], ["Ga", 0.5, 0.0, 0.2297], ["Ga", 0.6667, 0.3333, 0.2297], ["Ga", 0.8333, 0.6667, 0.2297], ["Ga", 0.8333, 0.1667, 0.2297], ["N", 0.1667, 0.6667, 0.2439], ["N", 0.3333, 1.0, 0.2439], ["N", 0.1667, 0.1667, 0.2439], ["N", 0.3333, 0.5, 0.2439], ["N", 0.5, 0.8333, 0.2439], ["N", 0.5, 0.3333, 0.2439], ["N", 0.6667, 0.6667, 0.2439], ["N", 0.8333, 1.0, 0.2439], ["N", 0.6667, 0.1667, 0.2439], ["N", 0.8333, 0.5, 0.2439], ["N", 0.0, 0.8333, 0.2439], ["N", 1.0, 0.3333, 0.2439], ["H", 0.3333, 1.0, 0.2665], ["H", 0.1667, 0.1667, 0.2665], ["H", 0.3333, 0.5, 0.2665], ["H", 0.5, 0.8333, 0.2665], ["H", 0.6667, 0.6667, 0.2665], ["H", 0.6667, 0.1667, 0.2665], ["H", 0.8333, 0.5, 0.2665], ["H", 0.0, 0.8333, 0.2665], ["H", 1.0, 0.3333, 0.2665], ["La", 0.52, 0.1863, 0.7553], ["O", 0.6365, 0.5336, 0.7012], ["La", 0.2427, 0.8014, 0.922], ["O", 0.4523, 0.4655, 0.658], ["O", 0.3426, 0.3937, 0.704], ["O", 0.8542, 0.4355, 0.8166], ["Be", 0.3555, 0.314, 0.7849], ["Be", 0.3944, 0.1562, 0.6893], ["O", 0.7996, 0.9664, 0.7059], ["Be", 0.1812, 0.6808, 0.6733], ["O", 0.8507, 0.3477, 0.7601], ["O", 0.4535, 0.6785, 0.7881], ["O", 0.1619, 0.9059, 0.8078], ["O", 0.9668, 0.9927, 0.6613], ["La", 0.8257, 0.8934, 0.9318], ["Be", 0.5439, 0.353, 0.8815], ["O", 0.29, 0.7419, 0.7667], ["O", 0.0607, 0.0411, 0.7907], ["O", 0.8608, 0.7592, 0.7998], ["O", 0.7619, 0.7167, 0.7451], ["Be", 0.1867, 0.162, 0.7399], ["O", 0.9773, 0.499, 0.9581], ["Be", 0.9456, 0.0442, 0.8659], ["Be", 0.9478, 0.8065, 0.8644], ["La", 0.824, 0.2574, 0.8576], ["La", 0.112, 0.4219, 0.7005], ["Be", 0.209, 0.0826, 0.9466], ["O", 0.0913, 0.1077, 0.8852], ["O", 0.8111, 0.0086, 0.8868], ["O", 0.2701, 0.5354, 0.7394], ["O", 0.6414, 0.8337, 0.6619], ["O", 0.174, 0.6678, 0.7094], ["O", 0.47, 0.971, 0.9632], ["La", 0.0842, 0.6586, 0.8027], ["O", 0.1768, 0.4868, 0.7959], ["O", 0.1992, 0.3807, 0.9583], ["Be", 0.821, 0.2066, 0.7442], ["O", 0.474, 0.9947, 0.6599], ["O", 0.7252, 0.377, 0.6634], ["Be", 0.076, 0.1309, 0.6779], ["Be", 0.2718, 0.7267, 0.8575], ["O", 0.7698, 0.1819, 0.8063], ["Be", 0.8876, 0.5262, 0.674], ["O", 0.6616, 0.6993, 0.8453], ["O", 0.813, 0.1386, 0.9566], ["O", 0.9847, 0.1886, 0.8473], ["Be", 0.3145, 0.3288, 0.6711], ["O", 0.3446, 0.6965, 0.9581], ["Be", 0.1036, 0.9885, 0.8995], ["O", 0.6428, 0.3281, 0.9599], ["La", 0.7124, 0.5261, 0.8251], ["Be", 0.3109, 0.7017, 0.7294], ["O", 0.1542, 0.2842, 0.6614], ["Be", 0.2038, 0.9509, 0.7248], ["O", 0.2553, 0.3017, 0.842], ["Be", 0.921, 0.1044, 0.7221], ["O", 0.619, 0.8186, 0.9606], ["Be", 0.49, 0.5677, 0.7798], ["O", 0.892, 0.5318, 0.7098], ["Be", 0.058, 0.6584, 0.8693], ["O", 0.8404, 0.6993, 0.9584], ["La", 0.6765, 0.1474, 0.6878], ["O", 0.4892, 0.2803, 0.8507], ["Be", 0.6416, 0.5472, 0.7382], ["La", 0.8634, 0.7784, 0.6972], ["O", 0.9457, 0.6756, 0.8522], ["O", 0.2604, 0.3001, 0.7589], ["O", 0.1939, 0.8198, 0.6601], ["O", 0.5891, 0.0779, 0.8643], ["Be", 0.3288, 0.9307, 0.6747], ["O", 0.8739, 0.1007, 0.7559], ["Be", 0.798, 0.9769, 0.6711], ["Be", 0.6688, 0.0237, 0.8049], ["La", 0.0235, 0.2168, 0.796], ["O", 0.3597, 0.7833, 0.8283], ["O", 0.0611, 0.5881, 0.9008], ["Be", 0.0085, 0.9076, 0.8113], ["La", 0.5875, 0.862, 0.8705], ["O", 0.1246, 0.5778, 0.85], ["Be", 0.1552, 0.5316, 0.8822], ["O", 0.4944, 0.8829, 0.9158], ["O", 0.5105, 0.3055, 0.913], ["La", 0.814, 0.5253, 0.9259], ["O", 0.5192, 0.9733, 0.7918], ["Be", 0.6429, 0.4035, 0.6899], ["O", 0.9677, 0.838, 0.8976], ["Be", 0.1334, 0.2516, 0.8676], ["La", 0.6502, 0.8725, 0.7498], ["Be", 0.7807, 0.8306, 0.8239], ["O", 0.6518, 0.103, 0.7375], ["O", 0.3315, 0.6769, 0.6623], ["O", 0.3497, 0.1844, 0.8006], ["Be", 0.4807, 0.7718, 0.679], ["O", 0.0821, 0.1365, 0.7131], ["La", 0.384, 0.0177, 0.8371], ["Be", 0.2796, 0.5916, 0.7717], ["O", 0.4616, 0.4485, 0.8022], ["Be", 0.4901, 0.4937, 0.6906], ["O", 0.9033, 0.2413, 0.7127], ["O", 0.1449, 0.386, 0.8873], ["O", 0.2256, 0.8285, 0.8705], ["Be", 0.3467, 0.4439, 0.7371], ["O", 0.0625, 0.8236, 0.7203], ["O", 0.6705, 0.5063, 0.8773], ["O", 0.871, 0.6493, 0.6587], ["Be", 0.4947, 0.3238, 0.948], ["O", 0.0322, 0.5292, 0.6611], ["O", 0.3494, 0.1879, 0.9613], ["Be", 0.3733, 0.2775, 0.8318], ["O", 0.2205, 0.0004, 0.9202], ["O", 0.4657, 0.7865, 0.7128], ["O", 0.9313, 0.9127, 0.8434], ["Be", 0.6581, 0.6385, 0.8769], ["Be", 0.8669, 0.7147, 0.7671], ["O", 0.3232, 0.1865, 0.6631], ["O", 0.8207, 0.1181, 0.6573], ["O", 0.3283, 0.0081, 0.7029], ["Be", 0.2005, 0.0399, 0.7862], ["Be", 0.8347, 0.4773, 0.7458], ["O", 0.6227, 0.6977, 0.9033], ["La", 0.9996, 0.3231, 0.9322], ["O", 0.8021, 0.3148, 0.9056], ["O", 0.9483, 0.6314, 0.7601], ["O", 0.502, 0.5394, 0.748], ["Be", 0.4975, 0.8498, 0.9505], ["O", 0.5347, 0.2597, 0.7034], ["La", 0.5926, 0.1358, 0.9252], ["O", 0.5073, 0.4712, 0.9592], ["O", 0.2429, 0.0608, 0.7502], ["Be", 0.8197, 0.3259, 0.793], ["La", 0.4022, 0.5545, 0.929], ["O", 0.3292, 0.6544, 0.8815], ["O", 0.0549, 0.0293, 0.9589], ["Be", 0.0344, 0.6691, 0.7242], ["Be", 0.4105, 0.8073, 0.7936], ["O", 0.6741, 0.4347, 0.7542], ["La", 0.3318, 0.5352, 0.8339], ["O", 0.7181, 0.9207, 0.8119]]}, "definitions": "The barrier for holes is the channel's valence edge less the insulator's, and that for electrons is the insulator's conduction edge less the channel's. By our own rule, the glass's valence edge passes over one filled level for every 20 anions, which in oxides usually puts it 0.2 to 0.7 eV under the highest, and with nitrogen can put it further. Its conduction edge passes over up to as many empty levels that are spread over fewer than ten atoms.", "run_times": ["r²SCAN and HSE06 on the channel's crystal (4 atoms): 11 s on 16 vCPUs (Intel Xeon).", "melt, quench and vibrations of the glass with PET-MAD, 6 runs (129 atoms): 2,774 to 3,009 s each on 4 vCPUs (AMD EPYC).", "r²SCAN relaxation of the glass in the DFT code, 6 runs (129 atoms): 213 to 464 s each on 16 vCPUs (AMD EPYC, Intel Xeon).", "levels of the glass in the DFT code, once with HSE06 and twice with dielectric-dependent PBE0, 6 runs (129 atoms): 229 to 921 s each on 16 vCPUs (AMD EPYC, Intel Xeon).", "melt and quench of the insulator on the channel with PET-MAD, 10 runs (306 atoms): 874 to 2,313 s each on 16 vCPUs (AMD EPYC, Intel Xeon).", "r²SCAN relaxation of the stack in the DFT code, 10 runs (396 atoms): 317 to 1,537 s each on 16 vCPUs (AMD EPYC, Intel Xeon)."]}